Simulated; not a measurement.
{"formula": "Sb2Te3", "space_group": "R-3m", "property": "the optical frequencies, with the atoms that move in each", "method": {"name": "lattice dynamics at Γ, starting from the crystal as relaxed in vdW-DF2", "program": "VASP 6.6.1", "run_in": "vdW-DF2", "as_run": ["VASP calculated the vibrations at Γ from displacements in vdW-DF2, for the relaxed crystal."], "in_general": "The harmonic frequencies at the zone centre of the primitive cell are calculated in the ground state's own method and magnetic order, for a metal or an insulator. They leave out the longitudinal shift, anharmonicity and the rest of the zone, so they can't show that a crystal is stable. Against 15 or more crystals' measurements, r²SCAN's and HSE06's highest frequency was typically 2 or 3% off, more if soft. Our DFT code gives the force constants, or VASP the forces on displaced atoms, from which our own scripts take them. The scripts impose the crystal's symmetry and the acoustic sum rule, and find the modes."}, "notes": ["VASP calculated the vibrations at Γ from displacements in vdW-DF2, for the relaxed crystal."], "caution": "Some of these results are doubtful; see the notes after them.", "values": {"lowest_optical_vibration_at_Γ_in_cm⁻¹": 13, "highest_vibration_at_Γ_without_the_longitudinal_shift_in_cm⁻¹": 146}, "structure": {"cell": {"a": 4.514, "c": 32.722}, "sites": [["Sb", "6c", 0, 0, 0.3973], ["Te", "3a", 0, 0, 0], ["Te", "6c", 0, 0, 0.2167]], "relaxed_in": "vdW-DF2", "starting_structure": "a measured one from the Crystallography Open Database"}, "notes_on_the_results": {"notes": ["Optical vibrations at Γ in cm⁻¹, each with the element that has the largest share of its kinetic energy: 13 (×2, 58% Sb), 37 (×2, 60% Sb), 59 (62% Te), 87 (×2, 97% Te), 94 (94% Te), 96 (×2, 60% Te), 130 (55% Sb), 146 (62% Sb). In a polar crystal these are the transverse frequencies.", "The lowest frequency is too near zero to tell whether the crystal would distort, since for such a vibration a real one under 20 cm⁻¹ can't be told from an imaginary one.", "Each element's frequency in cm⁻¹, if one of its atoms moved in every primitive cell, all in step, with the other atoms held, as a root mean square over sites and directions: Sb 75 and Te 77. The root mean square of all the frequencies at Γ, with the three acoustic ones as zero, is 76 cm⁻¹."], "on_the_method": {"caveats": ["The lowest frequency is too near zero to tell whether the crystal would distort, since for such a vibration a real one under 20 cm⁻¹ can't be told from an imaginary one."]}}, "run_times": {"this_calculation": ["VASP, vdW-DF2 forces in one displaced cell for Γ phonons, 10 runs (5 atoms): from 1.7 min (242 k-points) to 5.3 min (968 k-points) on 16 vCPUs, summing to 36 min."]}}